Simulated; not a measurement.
{"formula": "Mn2Pt2O7", "space_group": "Fd-3m", "property": "magnetocrystalline anisotropy and orbital moments", "method": {"name": "r²SCAN with spin–orbit coupling, by second variation with a local stand-in for r²SCAN's exchange–correlation kernel in the spins' response", "program": "dft", "known_error": "On 20 ferromagnetic metals in our tests, given their measured structures and orders, it had the measured easy direction for 15 and the anisotropy constant within a factor of two for 10, but another order can reverse its sign."}, "notes": ["The finest k-mesh has 216 points, with 134 empty bands and a smearing of 0.1 eV.", "By its cubic symmetry the crystal has no anisotropy of second order.", "An element's sites are numbered as they come in the structure.", "The remaining notes are on the crystal's structure and ground state.", "r²SCAN+U can choose the wrong magnetic order, or give one to a crystal that really has none."], "caution": "The crystal's structure or ground state is in some doubt; see the notes after the results.", "structure": {"origin_choice": 2, "cell": {"a": 9.798}, "sites": [["Mn", "16c", 0, 0, 0], ["Pt", "16d", 0.5, 0.5, 0.5], ["O", "8a", 0.125, 0.125, 0.125], ["O", "48f", 0.4038, 0.125, 0.125]], "relaxed_in": "r²SCAN+U (U = 1.7 eV on Mn)", "starting_structure": "a calculated one from the Alexandria database"}, "values": {"anisotropy_constant_MJ_per_m3": null}, "ground_state": {"method": "r²SCAN+U", "program": "dft", "energy_above_hull_meV_per_atom": 58, "magnetic_order": "ferromagnetic"}, "notes_on_the_results": {"notes": ["None of the figures below is given as a value, since it is an oxide or a halide that comes out as a metal, which is often false and then spoils the anisotropy.", "Spin–orbit coupling is added to the collinear state by second variation. In r²SCAN the spin moments within atomic spheres are Mn 3.81, Pt −0.06, O1 −0.19 μB. This calculation leaves out the U, so its moments and gap differ from the ground state's. The net spin moment gives μ₀M = 0.79 T.", "Orbital moments within atomic spheres, in second variation, with the spins along a, and positive where parallel to the atom's spin: Pt 0.013; O2 0.006 μB.", "The remaining notes are on the crystal's structure and ground state.", "The Mn ions lie on a symmetry axis and, by a rough count from the net moment, may have their d level partly filled, and no run started from a Jahn–Teller distortion that alternates from ion to ion. So r²SCAN+U could have missed a gap that needs such a distortion, or an order of the orbitals or charges.", "The crystal comes out as a metal with its U, which suits insulators: a U favours moments, and an order of charges or orbitals that would open a gap can be missed."]}, "run_times": {"this_property": ["r²SCAN single point with force-theorem magnetic anisotropy (22 atoms, 6×6×6 k-mesh, spin-polarised): 33 s on 16 vCPUs (AMD EPYC)."]}}